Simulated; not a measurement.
{"formula": "Hf2Rh5Au", "space_group": "Pbam", "property": "Mössbauer parameters", "of": {"nucleus": "197Au"}, "method": {"name": "r²SCAN", "program": "dft", "known_error": "Those of linear gold(I) were 11 to 38% too small, and those of square-planar gold(III) up to 1.9 mm/s off, most of all where the measured one is near zero."}, "notes": ["Spin–orbit coupling is left out, which can move the gradients at and beside Hf and Au. In our tests it moved some heavy elements' by next to nothing, and Bi's in Bi₂Se₃ by over half.", "The line was fitted to shifts from −1.47 to +2.45 mm/s, so one outside that range may be further off."], "values": {"sites": {"Au": {"isomer_shift_mm_per_s": null, "quadrupole_splitting_mm_per_s": -0.84, "Vzz_1e21_V_per_m2": -7.94, "asymmetry": 0.03, "Vzz_axis": "at 41° to its shortest bond (to Rh)"}}}, "structure": {"cell": {"a": 5.56, "b": 11.125, "c": 3.982}, "sites": [["Hf", "4g", 0.2315, 0.1304, 0], ["Rh", "2b", 0, 0, 0.5], ["Rh", "4g", 0.2422, 0.3742, 0], ["Rh", "4h", 0.012, 0.7525, 0.5], ["Au", "2d", 0, 0.5, 0.5]], "relaxed_in": "r²SCAN", "starting_structure": "a guess, made by putting other elements into another crystal's structure, and relaxing or resizing it with learned potentials"}, "ground_state": {"method": "r²SCAN", "program": "dft", "energy_above_hull_meV_per_atom": 0, "magnetic_order": "none"}, "notes_on_the_results": {"notes": ["The parameters are for atoms at rest. Velocities are for the γ ray of 77.3 keV. The splitting has the sign of eQVzz, for the ground level's tabulated quadrupole moment Q of +547 mb (Stone, IAEA, INDC(NDS)-0833, 2021).", "At Au the isomer shift comes out as +3.89 mm/s.", "At Au, a coarser mesh of k-points changes the quadrupole splitting by 0.07 mm/s.", "By Löwdin's projections in the DFT code, Au's d orbitals hold 9.49 electrons, and dxy + dx²−y² − (dxz + dyz)/2 − dz² is −0.01, with z along the axis of Vzz. These counts move charge from anions to cations, so they compare only between sites with like neighbours, and to about 0.03 electron. A positive imbalance makes Vzz more positive, but uneven p orbitals, which aren't counted, often outweigh it.", "The isomer shift is against a source in Pt, from the density at the nucleus by a straight line that is fitted to the measured shifts of 12 sites. It misses those by nearly a fifth of their range, so the shift isn't given as a value."]}, "run_times": {"this_property": ["r²SCAN single point with electric field gradients (16 atoms, 704 k-points): 2.3 min on 4 vCPUs (Intel Xeon).", "r²SCAN single point with electric field gradients on a coarser k-mesh as a check (16 atoms, 378 k-points): 2.3 min on 4 vCPUs (Intel Xeon).", "r²SCAN single point (16 atoms, 378 k-points): 33 s on 16 vCPUs (Intel Xeon).", "Together these used 27 vCPU-minutes."]}}